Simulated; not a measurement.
{"formula": "Pd6SnAs", "space_group": "P4/mmm", "property": "relaxed structure and formation energy", "method": {"name": "r²SCAN", "program": "dft", "known_error": "On alloys and other crystals with few anions or none in our tests, it missed measured formation enthalpies by 0.05 eV per atom and volumes by 1.5% on average. Its competing phases and elements may have used any of our builds. Put on one zero, their energies agreed within 0.13 meV per atom in nine of ten, but about one magnetic run in fifty ended in another state."}, "notes": ["A learned potential took the relaxation's first steps, and DFT finished it. No distortion of lower symmetry was looked for, except any that an order of spins or orbitals brings, so the crystal may be unstable against one.", "The values with spin–orbit coupling rest on a further run, with no atom moved. All the others leave it out.", "The hull is built from a list of measured and predicted phases of these elements, in the same method. Most of those were relaxed by a learned potential and then loosely by DFT, which in a few left the potential's cell as it was.", "In our tests the cohesive energies of 22 transition metals missed by 0.4 eV per atom on average, and a compound carries its elements' errors in proportion.", "The states at the Fermi level are averaged over about 0.1 eV.", "A label such as Pd1 counts that element's sites, in the structure's order.", "r²SCAN puts grey tin, the reference for Sn, about 0.1 eV per atom too far below white tin, the metal (against the real difference in Mehl et al., arXiv:2010.07168). So a metal's formation energy can be about 0.1 eV too high for each Sn atom, as our fit to measured intermetallics also finds, with a wide scatter. That changes its energy above the hull only where elemental Sn is a competing phase."], "caution": "Some of these results are doubtful; see the notes after them.", "values": {"formation_energy_eV_per_atom": -0.329, "energy_above_hull_meV_per_atom": 105, "cohesive_energy_eV_per_atom": 4.17, "band_gap_eV": 0.0, "states_at_fermi_level_per_eV_per_atom": 0.46, "unenhanced_sommerfeld_coefficient_mJ_per_K2_per_mol_of_atoms": 1.08, "density_g_per_cm3": 11.08, "volume_Å3_per_atom": 15.59, "magnetic_order": "none", "formation_energy_with_spin_orbit_eV_per_atom": -0.326, "band_gap_with_spin_orbit_eV": 0.0, "states_at_fermi_level_with_spin_orbit_per_eV_per_atom": 0.47, "dimensions_of_bonding": 3, "is_polar": false, "nearest_neighbours_Å": {"Pd–As": 2.77, "Pd–Pd": 2.77, "Pd–Sn": 2.81}, "neighbours": {"Pd1": "4 Sn at 2.81 Å and 8 Pd at 2.83 Å [cuboctahedron]", "Pd2": "8 Pd at 2.77 Å and 4 As at 2.81 Å", "Pd3": "8 Pd (2 at 2.77, 4 at 2.81 and 2 at 2.83 Å), 2 As at 2.77 Å and 2 Sn at 2.83 Å", "Sn": "12 Pd (4 at 2.81 and 8 at 2.83 Å) [cuboctahedron]", "As": "12 Pd (8 at 2.77 and 4 at 2.81 Å) [AsPd₁₂ cuboctahedron]"}, "shortest_distances_of_other_pairs_Å": {"Sn–Sn": 3.97}, "lowest_mixture_of_other_formulas": [{"formula": "Pd3As", "space_group": "I-4", "share_of_atoms": 0.5, "formation_energy_eV_per_atom": -0.368, "structure_is_from": "the Materials Project"}, {"formula": "Pd3Sn", "space_group": "Pm-3m", "share_of_atoms": 0.5, "formation_energy_eV_per_atom": -0.5, "structure_is_from": "the Materials Project"}], "energy_above_that_mixture_meV_per_atom": 105}, "structure": {"cell": {"a": 3.969, "c": 7.914}, "sites": [["Pd", "1a", 0, 0, 0], ["Pd", "1b", 0, 0, 0.5], ["Pd", "4i", 0, 0.5, 0.2549], ["Sn", "1c", 0.5, 0.5, 0], ["As", "1d", 0.5, 0.5, 0.5]], "relaxed_in": "r²SCAN", "before_relaxation": {"source": "a calculated one from the Alexandria database", "space_group": "P4/mmm", "cell": {"a": 4.01, "c": 7.962}, "sites": [["Pd", "1a", 0, 0, 0], ["Pd", "1b", 0, 0, 0.5], ["Pd", "4i", 0, 0.5, 0.2555], ["Sn", "1c", 0.5, 0.5, 0], ["As", "1d", 0.5, 0.5, 0.5]]}}, "notes_on_the_results": {"notes": ["Through its 4 As, Pd2 shares edges with 12 Pd, and corners with 20 Pd (Pd–As–Pd 120 to 180°). Through its 2 As, Pd3 shares edges with 3 Pd, and corners with 16 Pd (Pd–As–Pd 61 to 180°). That count leaves out Sn.", "The formation energy is relative to fcc Pd (ferromagnetic in r²SCAN, unlike the real metal; the moments lower that metal by about 10 meV per Pd atom), grey Sn and black As (not its usual form).", "Another structure of this formula, one from the Materials Project in space group R-3m, lies 3 meV per atom below the crystal, which counts as a tie, and has nearly the same volume.", "No lower state came from starting with parallel spins."]}, "run_times": {"relaxation_and_ground_state": ["The learned potential PET-MAD, first guess at the structure, which DFT may not use (8 atoms): 11 s on 4 vCPUs (AMD EPYC).", "r²SCAN single point, 5 runs (8 atoms): from 5 s (64 k-points, spin-polarised) to 13 s (810 k-points) on 4 vCPUs (AMD EPYC), summing to 43 s.", "r²SCAN relaxation (8 atoms, 294 k-points, 5 steps): 13 s on 4 vCPUs (AMD EPYC).", "r²SCAN single point with band energies (8 atoms, 384 k-points, bands at 178 k-points): 18 s on 4 vCPUs (AMD EPYC).", "r²SCAN single point with density of states (8 atoms, 144 k-points, 1,152-point k-mesh for the density of states): 16 s on 4 vCPUs (AMD EPYC).", "r²SCAN+SOC single point with density of states (8 atoms, 144 k-points, 1,152-point k-mesh for the density of states): 17 s on 16 vCPUs (AMD EPYC).", "Together these used 11 vCPU-minutes."]}}